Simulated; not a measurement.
{"formula": "MgZnO2", "space_group": "Pmc2_1", "property": "phonon spectrum", "method": {"name": "harmonic phonons by finite displacements in r²SCAN", "program": "The DFT code for the forces and phonopy 4.13 for the interpolation, with our own scripts for the force constants and sums", "known_error": "In our tests of r²SCAN on insulators without moments, the highest optical frequency at Γ, without any longitudinal shift, was typically 1.3% from the measured one (91 crystals) and the entropy at 298 K 1.2% (62), with nine in ten within about 6 and 4%, but one soft polar mode was 30% too low."}, "notes": ["The force constants are from frozen waves at 10 distinct wavevectors, on a superlattice that is at least 11 Å across.", "The LO–TO splitting is from Born charges and ε∞ found by perturbation theory with r²SCAN.", "The optical frequencies at Γ are without the shift of the longitudinal modes.", "The sums over the modes are given whether or not the crystal survives to each temperature, and leave out anharmonicity and thermal expansion.", "An instability between the calculated wavevectors could be missed, as could a weak one to a uniform strain.", "The Debye temperature is that of a Debye spectrum with the same mean frequency, and can lie far from the usual one, which rests on the sound waves.", "The dispersion's lines are in the reciprocal axes of the conventional cell, and run from Γ up to the wave that doubles the primitive cell. A point with * is interpolated, which is least sure for the lowest branches, and can make a real mode imaginary. At ζ = 0 the longitudinal modes have their shift for that direction.", "Wavevectors q are in the reciprocal axes of the conventional cell.", "The remaining notes are on the crystal's structure and ground state.", "The gap in r²SCAN is typically 20 to 30% too narrow, by our tests."], "values": {"has_imaginary_modes": false, "highest_frequency_cm-1": 671, "optical_frequencies_at_gamma_cm-1": [99, 122, 151, 158, 191, 236, 298, 345, 366, 417, 429, 430, 451, 477, 501, 517, 535, 548, 554, 555, 558], "highest_longitudinal_frequency_at_gamma_cm-1": 671, "frequencies_at_zone_boundary_cm-1": {"q = (0, 1/2, 0)": [79, 81, 95, 100, 159, 173, 176, 184, 244, 261, 323, 347, 416, 430, 438, 465, 496, 520, 521, 537, 548, 554, 600, 657], "q = (0, 0, 1/2)": [89, 89, 92, 92, 134, 134, 172, 172, 234, 234, 357, 357, 423, 423, 460, 460, 504, 504, 550, 550, 551, 551, 610, 610], "q = (1/2, 1/2, 0)": [103, 116, 135, 156, 182, 183, 217, 278, 309, 340, 367, 377, 438, 463, 475, 485, 490, 513, 522, 523, 554, 557, 562, 562], "q = (0, 1/2, 1/2)": [109, 109, 128, 128, 164, 164, 167, 167, 239, 239, 325, 325, 422, 422, 453, 453, 501, 501, 551, 551, 568, 568, 620, 620], "q = (1/2, 0, 1/2)": [117, 117, 133, 133, 172, 172, 234, 234, 328, 328, 383, 383, 445, 445, 491, 491, 505, 505, 527, 527, 561, 561, 562, 562], "q = (1/2, 1/2, 1/2)": [120, 120, 139, 139, 144, 144, 185, 185, 351, 351, 390, 390, 445, 445, 501, 501, 505, 505, 526, 526, 550, 550, 558, 558], "q = (1/2, 0, 0)": [131, 140, 177, 179, 184, 196, 219, 256, 312, 339, 355, 381, 432, 473, 474, 488, 508, 508, 518, 520, 520, 551, 578, 586]}, "dispersion_cm-1": {"(ζ, 0, 0)": {"ζ = 0": [0, 0, 0, 99, 122, 151, 158, 195, 236, 298, 345, 366, 417, 429, 451, 477, 498, 501, 517, 535, 548, 554, 558, 671], "ζ = 1/8*": [43, 46, 84, 120, 131, 161, 191, 219, 238, 295, 342, 361, 431, 436, 454, 476, 500, 505, 516, 530, 549, 553, 554, 665], "ζ = 1/4*": [87, 87, 145, 151, 156, 172, 226, 252, 282, 301, 334, 353, 433, 454, 475, 476, 501, 510, 520, 523, 538, 544, 559, 647], "ζ = 3/8*": [118, 124, 169, 169, 183, 189, 219, 259, 314, 338, 340, 359, 432, 465, 475, 493, 502, 511, 511, 525, 530, 549, 556, 618], "ζ = 1/2": [131, 140, 177, 179, 184, 196, 219, 256, 312, 339, 355, 381, 432, 473, 474, 488, 508, 508, 518, 520, 520, 551, 578, 586]}, "(0, ζ, 0)": {"ζ = 0": [0, 0, 0, 99, 122, 151, 158, 191, 236, 302, 345, 367, 417, 429, 430, 472, 477, 517, 531, 548, 551, 555, 558, 667], "ζ = 1/8*": [24, 25, 52, 99, 131, 153, 153, 190, 240, 296, 343, 365, 417, 430, 431, 469, 482, 513, 534, 546, 548, 554, 567, 666], "ζ = 1/4*": [46, 50, 97, 100, 137, 155, 158, 187, 247, 281, 336, 358, 417, 430, 434, 467, 491, 507, 534, 540, 548, 554, 582, 663], "ζ = 3/8*": [65, 74, 91, 118, 141, 166, 175, 182, 250, 263, 327, 350, 417, 430, 437, 465, 495, 510, 530, 538, 548, 554, 595, 659], "ζ = 1/2": [79, 81, 95, 100, 159, 173, 176, 184, 244, 261, 323, 347, 416, 430, 438, 465, 496, 520, 521, 537, 548, 554, 600, 657]}, "(0, 0, ζ)": {"ζ = 0": [0, 0, 0, 99, 122, 151, 158, 191, 242, 298, 346, 366, 417, 430, 451, 472, 501, 514, 535, 548, 553, 554, 555, 642], "ζ = 1/8*": [24, 26, 58, 101, 120, 151, 152, 190, 232, 299, 350, 360, 418, 430, 452, 471, 500, 513, 539, 548, 553, 554, 558, 640], "ζ = 1/4*": [49, 51, 103, 109, 116, 136, 155, 187, 211, 295, 351, 357, 419, 429, 453, 468, 499, 510, 544, 549, 552, 553, 573, 634], "ζ = 3/8*": [71, 74, 100, 105, 128, 142, 162, 181, 203, 270, 352, 359, 420, 426, 456, 464, 501, 507, 548, 550, 551, 552, 592, 624], "ζ = 1/2": [89, 89, 92, 92, 134, 134, 172, 172, 234, 234, 357, 357, 423, 423, 460, 460, 504, 504, 550, 550, 551, 551, 610, 610]}}, "density_of_states": {"bin_width_cm-1": 40, "percent_of_modes": [0, 1, 8, 11, 7, 6, 3, 3, 9, 2, 6, 7, 13, 15, 6, 3, 1]}, "mean_frequency_cm-1": 362, "mean_frequency_by_element_cm-1": {"Mg": 359, "Zn": 186, "O": 451}, "debye_temperature_of_the_mean_frequency_K": 694, "widest_gap_cm-1": 26, "branch_groups": [{"branches": 12, "range_cm-1": [0, 390], "kinetic_energy_percent": {"Zn": 47, "Mg": 32, "O": 22}}, {"branches": 12, "range_cm-1": [416, 671], "kinetic_energy_percent": {"O": 78, "Mg": 18}}], "zero_point_energy_meV_per_atom": 67.3, "vibrational_free_energy_meV_per_atom": {"50 K": 67, "100 K": 66, "200 K": 58, "298 K": 42, "600 K": -40, "1000 K": -206}, "vibrational_entropy_J_per_K_mol_atoms": {"50 K": 1.0, "100 K": 4.2, "200 K": 11.6, "298 K": 18.3, "600 K": 33.3, "1000 K": 45.5}, "isochoric_heat_capacity_J_per_K_mol_atoms": {"50 K": 2.5, "100 K": 7.1, "200 K": 14.7, "298 K": 19.0, "600 K": 23.2, "1000 K": 24.3}, "isochoric_specific_heat_at_298_K_J_per_g_K": 0.624, "mean_on_site_force_constant_N_per_m": {"Mg": 217, "Zn": 178, "O": 209}, "rms_displacement_along_one_axis_at_298_K_Å": {"Mg": 0.08, "Zn": 0.082, "O": 0.081}, "rms_displacement_along_one_axis_at_0_K_Å": {"Mg": 0.05, "Zn": 0.042, "O": 0.054}, "rms_displacement_by_axis_at_298_K_Å": {"Mg": {"a": 0.077, "b": 0.079, "c": 0.084}, "Zn": {"a": 0.082, "b": 0.08, "c": 0.084}, "O": {"a": 0.08, "b": 0.079, "c": 0.083}}}, "structure": {"cell": {"a": 3.265, "b": 5.614, "c": 5.153}, "sites": [["Mg", "2a", 0, 0.1706, 0], ["Zn", "2b", 0.5, 0.3329, 0.5002], ["O", "2a", 0, 0.1638, 0.6163], ["O", "2b", 0.5, 0.3324, 0.1146]], "relaxed_in": "r²SCAN", "starting_structure": "an ordered model of a disordered alloy, made by putting other elements into a structure from the Materials Project or the Crystallography Open Database and relaxing it with the learned potential PET-OMat"}, "ground_state": {"method": "r²SCAN", "program": "dft", "energy_above_hull_meV_per_atom": 51, "magnetic_order": "none"}, "notes_on_the_results": {"notes": ["The zone's boundary is listed only where a wave doubles the cell. The softest mode there has 68% of its kinetic energy on Zn, 20% on O and 11% on Mg, and moves the atoms mostly along a. Zn moves furthest."]}, "run_times": {"this_property": ["r²SCAN single point, 17 runs (8 atoms, 256 k-points): 11 to 17 s each on 4 vCPUs (Intel Xeon), summing to 4.0 min.", "r²SCAN single point, 72 runs: from 6 s (16 atoms, 128 k-points) to 21 s (32 atoms, 64 k-points) on 16 vCPUs (AMD EPYC), summing to 14 min.", "r²SCAN DFPT permittivity and Born charges with their ground state (8 atoms, 160 k-points, further k-points of its own for the field's response): 12 s on 16 vCPUs (AMD EPYC).", "phonopy, phonon spectrum and thermal properties from given force constants (8 atoms): 2 s on 4 vCPUs (AMD EPYC).", "phonopy, phonon density of states from given force constants (8 atoms): 1 s on 4 vCPUs (AMD EPYC).", "phonopy, phonon dispersion from given force constants (8 atoms): 1 s on 4 vCPUs (AMD EPYC).", "Together these used 4.1 vCPU-hours."]}}